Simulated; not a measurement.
{"material": "amorphous HfAl₂O₅", "defect": "interstitial Cl", "method": "These results are calculated by density functional theory, in the hybrid HSE06 unless a key names another functional. The film is modelled by 6 periodic cells, with no surface, which were chosen from 8 for a low energy and a wide gap. First the learned potential PET-MAD-S 1.6 quenched them from the melt at about 70 K/ps, with springs to keep hot anions from pairing. r²SCAN then aged each by keeping whichever of over 100 local disturbances lowered it, and r²SCAN+rVV10 relaxed it to zero stress. Plain r²SCAN then relaxed its atoms once more. Each site is a random hollow of a cell. The film only relaxes about the defect, and isn't melted or annealed with it, so an impurity that was there during growth may be bonded otherwise. The search can move the defect by a bond or more, and to another place at each charge. Our plane-wave PAW DFT code relaxed each charge at fixed volume and spin, first in r²SCAN (500 eV) from distorted starts and from the neighbouring charges' structures, and then in HSE06 (450 eV) from the best of those, at the k-point (¼, ¼, ¼), with Γ too for the band edges. Spin–orbit coupling and zero-point motion are left out. Charged cells have Kumagai and Oba's correction, and vertical levels that of Gake et al., both in our own code, with the film's dielectric constants from perturbation theory in r²SCAN, at Γ in one to three of its cells.", "known_error": "In our tests, mostly on vacancies, H and main-group guests in oxides and nitrides, a site's thermodynamic level in HSE06 moved by 0.05 eV in VASP at the same structures (root mean square), by 0.2 in a cell four times as large, and by 0.2 with 60% more starts, which moved a mean of six sites by 0.1. Most hardly moved, and a few by 1 eV or more. Those starts moved HSE06's vertical levels by 0.4 eV, and formation energies in both HSE06 and r²SCAN by 0.2, apart from two sites in Si₃N₄. Where we compared them, HSE06's gaps of such cells lay from about 1.5 eV under measured ones (SiO₂ and AlN) to about 1 over (Nb₂O₅), so whether a level near an edge is in a real film's gap isn't settled.", "check_against_measurements": "In HSE06, eleven vertical levels in amorphous oxides were 0.9 eV from measured absorption, photoemission and detrapping energies (root mean square), which misses our bar of 0.6, though an absorption also has the attraction that these leave out. The error in a change was 1.2 eV, against 2.1 for predicting none. HSE06's thermodynamic levels in two silicate glasses failed against redox potentials in melts: under 80% of pairs were in order, and changes were worse than predicting none. A melt compensates each charge and these cells don't, and the errors follow the defect's charge, by about 1 eV for each unit.", "definitions": "A level is the Fermi level at which two relaxed charges are equal in energy, whatever barrier lies between them. A vertical level keeps the atoms of its first charge, and has no attraction between electron and hole. Each method's edges are its own highest filled and lowest empty levels of the same cell with nothing added. They can be tail states, and they and the film's own traps can lie on the miscoordinated atoms that a fast quench leaves. U is the level at which a charge gains an electron less that at which it loses one. It is given only at sites where every carrier is on or beside the defect, so its mean needn't be the difference of the mean levels. A carrier counts as spread if under about half of it lies in a sphere of 15 atoms' volume. So small a cell can't hold a shallow, hydrogen-like state. A state with no unpaired electron is spin-restricted. Each method has its own state of each charge, which is the lowest that it found, except that one with a spread carrier has to be 0.7 eV lower to count, and one with a carrier trapped elsewhere 0.5 eV. Charges that weren't tried can be lower, as the film itself can trap further carriers. A bond is any contact within 0.45 Å of the covalent radii's sum that no third atom bridges at over 80°. Formation energies have the Fermi level at the method's own valence edge, and exchange atoms with Cl₂ molecules. They leave out what the glass itself gained, where undoing the defect shows a gain. An atom's spin or share is that in its Voronoi cell.", "charges_tried": ["+1", "0", "−1"], "site": "6 of 6", "place_angstrom": [2.37, 8.81, 7.79], "the_host_cells_atoms_by_number_of_bonds_in_r2scan": {"Al": {"4": 12, "5": 16}, "Hf": {"5": 1, "6": 6, "7": 6, "8": 1}, "O": {"2": 1, "3": 59, "4": 10}}, "structure_before_relaxing_made_from_the_r2scan_host": {"lattice_angstrom": [[10.791, 0.1, -0.042], [0.098, 10.955, 0.252], [-0.041, 0.252, 10.757]], "positions_angstrom": {"Al1": [6.26, 1.24, 0.0], "Al2": [2.2, 8.17, 2.0], "Al3": [8.25, 2.68, 8.55], "Al4": [1.73, 4.39, 8.65], "Al5": [5.03, 7.85, 1.93], "Al6": [6.22, 3.87, 6.17], "Al7": [8.32, 8.06, 10.44], "Al8": [5.21, 2.36, 2.54], "Al9": [2.79, 6.66, 9.93], "Al10": [5.79, 10.55, 2.61], "Al11": [7.37, 8.32, 4.0], "Al12": [9.44, 3.88, 0.47], "Al13": [7.8, 1.38, 5.52], "Al14": [8.97, 5.98, 2.09], "Al15": [10.79, 7.15, 8.44], "Al16": [3.87, 10.4, 11.01], "Al17": [1.21, 5.73, 1.28], "Al18": [8.58, 11.52, 2.58], "Al19": [5.78, 8.23, 9.68], "Al20": [8.44, 5.61, 4.8], "Al21": [10.71, 4.69, 6.47], "Al22": [3.26, 4.06, 3.18], "Al23": [4.01, 8.1, 4.74], "Al24": [6.09, 8.08, 6.47], "Al25": [4.8, 5.66, 8.22], "Al26": [1.66, 9.48, 9.8], "Al27": [0.92, 7.46, 5.62], "Al28": [5.47, 5.59, 3.84], "Hf29": [10.23, 8.89, 2.64], "Hf30": [9.37, 9.44, 5.95], "Hf31": [7.17, 10.64, 8.34], "Hf32": [10.33, 0.57, 7.71], "Hf33": [10.05, 2.88, 3.55], "Hf34": [2.32, 0.38, 2.7], "Hf35": [3.43, 1.25, 8.37], "Hf36": [2.83, 5.14, 5.9], "Hf37": [5.97, 4.76, 0.58], "Hf38": [10.67, 1.09, 0.13], "Hf39": [4.91, 0.54, 5.57], "Hf40": [1.71, 1.91, 5.59], "Hf41": [2.41, 3.09, 0.57], "Hf42": [7.77, 5.65, 8.47], "O43": [0.86, 5.72, 5.5], "O44": [2.72, 6.77, 0.94], "O45": [7.21, 1.45, 9.35], "O46": [5.57, 7.2, 4.8], "O47": [9.09, 5.53, 6.43], "O48": [10.81, 8.14, 6.98], "O49": [5.6, 0.9, 3.52], "O50": [2.68, 7.49, 5.71], "O51": [5.9, 4.79, 9.34], "O52": [7.29, 10.73, 6.12], "O53": [8.58, 4.13, 9.64], "O54": [1.34, 9.62, 2.91], "O55": [8.56, 1.6, 7.09], "O56": [5.67, 6.25, 2.12], "O57": [6.11, 2.66, 1.03], "O58": [10.48, 11.08, 5.95], "O59": [9.45, 4.78, 3.56], "O60": [13.15, 9.38, 0.61], "O61": [-0.23, 8.3, 4.61], "O62": [5.24, 0.49, 7.6], "O63": [3.12, 10.33, 9.27], "O64": [6.23, 6.52, 7.42], "O65": [3.43, 2.3, 2.33], "O66": [1.74, 5.21, 10.32], "O67": [4.63, 0.95, 10.21], "O68": [6.18, 8.89, 2.85], "O69": [10.48, 3.11, 5.49], "O70": [4.88, 9.38, 5.66], "O71": [2.99, 0.43, 4.6], "O72": [7.94, 4.74, 1.31], "O73": [0.72, 7.22, 2.28], "O74": [6.04, 8.93, 8.05], "O75": [3.65, 8.19, 3.02], "O76": [0.9, 1.64, 3.52], "O77": [6.84, 4.92, 4.86], "O78": [8.54, 1.55, 3.9], "O79": [2.66, 2.94, 9.29], "O80": [6.27, 2.23, 5.59], "O81": [9.27, 2.2, 1.54], "O82": [0.21, 5.32, 8.19], "O83": [8.55, 9.76, 3.69], "O84": [9.18, 7.19, 9.13], "O85": [7.08, 11.22, 1.61], "O86": [5.12, 3.91, 3.25], "O87": [10.29, 5.37, 1.04], "O88": [3.62, 1.88, 6.47], "O89": [7.38, 3.86, 7.48], "O90": [9.89, 10.69, 1.68], "O91": [5.02, 8.71, 0.38], "O92": [1.57, 3.71, 6.96], "O93": [3.66, 5.63, 4.08], "O94": [1.4, 7.78, 9.37], "O95": [8.26, 6.88, 3.54], "O96": [2.59, 3.49, 4.71], "O97": [9.1, 9.95, 7.92], "O98": [0.3, 10.55, 9.79], "O99": [7.71, 8.2, 5.74], "O100": [4.42, 7.06, 9.39], "O101": [9.05, 7.74, 1.29], "O102": [0.27, 3.23, 10.95], "O103": [1.8, 1.01, 0.75], "O104": [1.81, 4.34, 2.19], "O105": [6.94, 6.92, 10.24], "O106": [2.96, 5.63, 8.12], "O107": [7.37, 9.47, 10.03], "O108": [9.83, 1.94, 9.12], "O109": [1.49, 0.99, 7.46], "O110": [4.17, 10.64, 2.01], "O111": [4.07, 4.28, 0.65], "O112": [4.7, 4.6, 6.67], "Cl113": [2.37, 8.81, 7.79]}}, "gap_in_hse06_ev": 5.51, "gap_in_r2scan_ev": 4.44, "levels": [{"charges": "+1/0", "above_valence_edge_in_hse06_ev": 1.42, "below_conduction_edge_in_hse06_ev": 4.09, "above_valence_edge_in_r2scan_ev": 0.45}, {"charges": "0/−1", "above_valence_edge_in_hse06_ev": 1.16, "below_conduction_edge_in_hse06_ev": 4.35, "above_valence_edge_in_r2scan_ev": 0.47}, {"charges": "+1/−1", "above_valence_edge_in_hse06_ev": 1.29, "below_conduction_edge_in_hse06_ev": 4.22, "above_valence_edge_in_r2scan_ev": 0.46}], "vertical_levels": [{"from_charge": "+1", "to_charge": "0", "above_valence_edge_in_hse06_ev": 4.87, "below_conduction_edge_in_hse06_ev": 0.64}, {"from_charge": "0", "to_charge": "−1", "above_valence_edge_in_hse06_ev": 2.87, "below_conduction_edge_in_hse06_ev": 2.64}], "u_by_charge_in_hse06_ev": {"0": -0.26}, "states_in_hse06": [{"charge": "+1", "unpaired_electrons": 0, "carriers": "on or beside the defect", "lowest_of_the_charges_tried_at_fermi_levels": "below 1.29 eV", "formation_energy_in_hse06_ev": -0.15, "formation_energy_in_r2scan_ev": 0.43, "correction_included_in_hse06_ev": 0.33, "bonds_of_the_added_Cl": "O at 1.72 Å", "new_bonds_between_anions": ["O50–Cl113 at 1.72 Å"], "other_minima": [{"uncorrected_energy_over_this_in_hse06_ev": 0.23, "unpaired_electrons": 0}, {"uncorrected_energy_over_this_in_hse06_ev": 0.56, "unpaired_electrons": 2, "carriers": "some trapped elsewhere in the film"}], "unpaired_electrons_tried_in_either_method": [0, 2], "starts": {"HSE06": 3, "r²SCAN": 25}, "largest_force_ev_per_angstrom": 0.043, "relaxed_positions_of_atoms_that_moved_over_0.15_angstrom": {"Al6": [6.46, 4.0, 6.24], "Al10": [5.67, 10.55, 3.02], "Al11": [7.53, 8.42, 3.89], "Al20": [8.5, 5.66, 4.64], "Al23": [4.15, 8.44, 4.59], "Al24": [6.33, 7.76, 6.53], "Al25": [4.89, 5.56, 8.31], "Hf36": [2.98, 4.65, 6.07], "Hf39": [4.82, 0.85, 5.49], "Hf40": [1.51, 1.81, 5.61], "Hf42": [7.84, 5.6, 8.77], "O43": [1.26, 5.81, 5.7], "O46": [5.35, 7.28, 5.09], "O47": [9.3, 5.66, 6.13], "O49": [5.59, 1.19, 3.56], "O50": [2.6, 8.32, 5.57], "O51": [6.01, 4.77, 9.45], "O52": [7.43, 10.72, 6.07], "O53": [8.64, 4.01, 9.73], "O59": [9.45, 4.79, 3.39], "O62": [5.16, 0.46, 7.46], "O64": [6.42, 6.34, 7.52], "O70": [5.0, 9.95, 4.75], "O71": [2.88, 0.57, 4.65], "O74": [6.03, 8.87, 7.87], "O80": [6.37, 2.34, 5.68], "O85": [6.96, 11.21, 1.78], "O86": [5.07, 4.03, 3.08], "O88": [3.52, 2.1, 6.54], "O89": [7.65, 3.93, 7.51], "O92": [1.43, 3.6, 7.01], "O93": [3.65, 5.51, 4.33], "O95": [8.32, 6.94, 3.41], "O96": [2.46, 3.34, 4.65], "O102": [0.25, 3.2, 11.1], "O106": [3.02, 5.43, 8.16], "O107": [7.28, 9.49, 9.9], "O111": [4.02, 4.3, 0.48], "O112": [4.88, 4.52, 6.79], "Cl113": [2.96, 9.1, 7.05]}}, {"charge": "0", "unpaired_electrons": 1, "carriers": "on or beside the defect", "formation_energy_in_hse06_ev": 1.27, "formation_energy_in_r2scan_ev": 0.88, "bonds_of_the_added_Cl": "Hf at 2.68 Å", "atoms_with_most_spin": [{"atom": "O109", "spin": 0.55, "from_the_added_atom_angstrom": 2.3, "bonds": "Hf at 2.13, Hf at 2.17, Hf at 2.33 Å"}, {"atom": "Cl113", "spin": 0.38}], "other_minima": [{"uncorrected_energy_over_this_in_hse06_ev": 0.19, "unpaired_electrons": 1}], "unpaired_electrons_tried_in_either_method": [1], "starts": {"HSE06": 2, "r²SCAN": 28}, "largest_force_ev_per_angstrom": 0.038, "relaxed_positions_of_atoms_that_moved_over_0.15_angstrom": {"Al13": [8.01, 1.15, 5.5], "Al18": [8.55, 11.76, 2.41], "Al22": [3.37, 4.18, 2.98], "Hf30": [9.32, 9.29, 5.93], "Hf40": [1.89, 2.03, 5.48], "O48": [10.67, 7.89, 6.93], "O55": [8.38, 1.47, 7.23], "O58": [9.85, 11.24, 5.84], "O61": [-0.1, 8.39, 4.63], "O80": [6.42, 2.13, 5.56], "O83": [8.54, 9.56, 3.81], "O96": [2.7, 3.56, 4.58], "O109": [1.42, 1.2, 7.43], "O111": [4.04, 4.36, 1.01], "Cl113": [1.57, 9.95, 6.99]}}, {"charge": "−1", "unpaired_electrons": 0, "lowest_of_the_charges_tried_at_fermi_levels": "above 1.29 eV", "formation_energy_in_hse06_ev": 2.43, "formation_energy_in_r2scan_ev": 1.35, "correction_included_in_hse06_ev": -0.05, "bonds_of_the_added_Cl": "Al at 2.51, Hf at 2.82 Å", "unpaired_electrons_tried_in_either_method": [0], "starts": {"HSE06": 1, "r²SCAN": 11}, "largest_force_ev_per_angstrom": 0.052, "relaxed_positions_of_atoms_that_moved_over_0.15_angstrom": {"Al11": [7.28, 8.2, 4.01], "Al13": [8.01, 1.18, 5.54], "Al15": [10.72, 7.03, 8.5], "Al18": [8.44, 11.23, 2.73], "Al22": [3.36, 4.13, 3.03], "Al26": [1.63, 9.52, 9.64], "Al27": [0.95, 7.54, 5.75], "Hf30": [9.31, 9.32, 6.05], "Hf40": [1.82, 2.05, 5.58], "O48": [10.48, 7.8, 6.97], "O55": [8.4, 1.5, 7.25], "O58": [9.85, 11.25, 5.88], "O61": [-0.15, 8.41, 4.67], "O78": [8.44, 1.52, 3.78], "O79": [2.82, 3.04, 9.3], "O80": [6.41, 2.14, 5.57], "O81": [9.5, 2.41, 1.51], "O84": [9.14, 7.08, 9.23], "O86": [5.19, 3.83, 3.37], "O102": [0.36, 3.27, 10.72], "O109": [1.4, 1.31, 7.5], "O111": [4.08, 4.32, 0.99], "Cl113": [1.53, 9.68, 6.92]}}]}